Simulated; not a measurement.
{"material": "amorphous SiO₂/largely crystalline HfO₂ with an oxide layer of 75% In and 25% V", "family": "dipole layers between amorphous silica and largely crystalline hafnia", "design": {"dopant": "In", "codopant": "V", "share": 25}, "added_cations_1e14_per_cm2": {"In": 5.44, "V": 1.81}, "method": "Learned potentials made this structure. NEP89 quenched the two films, and PET-MAD relaxed them, and then, with every mass set to 25 u, melted the middle of the stack at 5000 K, held it at 3200 K for 4.5 ps, cooled it to 1400 K in 9 ps and then to 100 K, and relaxed it. r²SCAN at 500 eV (PAW, Γ point, dipole correction) then relaxed it for up to 12 steps, towards 0.12 eV/Å. Atoms tagged 0 stayed where the potentials put them, and those tagged 2 moved as one body. The undoped stacks' and crystalline oxides' values were calculated beforehand in the DFT code, with the same PAW files. A threshold shift is the vacuum step of a blank, which is the same stack with a layer of HfO₂, less this stack's.", "check_against_measurements": "This method missed its check: for six elements, differences between mean shifts were 0.32 V off, where 0.25 was allowed and predicting no change gives 0.44. That supports a large change's direction, and not its size. The other quantities are unchecked. No measured shift was compared for In. No measured shift was compared for V.", "limits": "There is no silicon channel, gate metal or fixed charge, and the layer was put at the interface by hand. The potentials have no explicit long-range electrostatics. PET-MAD's energies favour large dipoles more than r²SCAN's do, so it probably exaggerates differences between layers. The slab's free faces can set its gap. The melt's height is fixed by an assumed volume for each oxide, which the added thickness mostly repeats.", "note": "This is one small glass. Its step scatters from glass to glass by 0.6 to 1.2 V, depending on the layer, so only the mean of many is a prediction. A state's shares are as the DFT code divides it among the atoms, and another division would give other shares.", "zero_of_the_shifts": "The blank only adds HfO₂ to HfO₂, which should shift nothing, yet its vacuum step lies 0.26 ± 0.05 V from that of the stack with no layer, for an unknown cause. So the zero of these shifts is unsure by about that much, and those from the blank were mostly more negative than the measured ones. This layer's mean shift is negative from the blank and positive from the stack with no layer, so the calculation doesn't show which way it moves a threshold.", "threshold_shift_of_all_cells_V": {"mean": -0.093, "standard_error": 0.066, "cells": 123, "mean_from_the_stack_with_no_layer": 0.174}, "r2SCAN": {"vacuum_step_hafnia_less_silica_eV": -0.804, "slab_gap_eV": 1.879, "highest_filled_state_shares": {"O": 0.95, "Si": 0.0, "Hf": 0.05, "In": 0.0, "V": 0.0}, "lowest_empty_state_shares": {"O": 0.28, "Si": 0.02, "Hf": 0.0, "In": 0.02, "V": 0.69}, "threshold_shift_V": -0.657, "largest_force_left_eV_per_angstrom": 0.101, "dopants": {"In": {"effective_coordination_number": 5.04, "oxygen_bond_angstrom": 2.148, "share_of_its_oxygens_on_Si": 0.3, "share_of_its_oxygens_on_Hf": 0.67}, "V": {"effective_coordination_number": 3.89, "oxygen_bond_angstrom": 1.701, "share_of_its_oxygens_on_Si": 0.38, "share_of_its_oxygens_on_Hf": 0.25}}, "Si_O_Si_bridges": 41, "oxygens_on_one_Si": 14, "O_O_bonds": 0}, "structure_from_the_learned_potentials": {"cell_angstrom": [10.5, 10.5, 29.0], "elements": "O Si O O O O O O O O O O O Si Si Si O O Si Si O O O O Si Si O Si Si O Si O Si O O O O Si O Si Si O O O Si O O O O O Si O O O O O O O Si O Si O Si O O Si Si Si Si O O O Hf O O Hf Hf O O O O O O O O O O O O Hf O O O Hf O Hf O O O O O O Hf O Hf O O Hf Hf Hf O O Hf O O O Hf Hf O O O O Hf O Hf Hf O Hf O Hf O Hf O O Hf Hf O O O Hf O O O Hf In In O O O V In O O O O O In O In O In O V O O O", "tags": "0110011100010000110011011111000110010011100000101001011000011110001100111112112222211121222111121121222111221121222211221121212211222112221112121111111111111111111111", "positions_angstrom": [[9.02, 7.674, 5.971], [8.954, 3.618, 14.213], [3.245, 6.969, 10.503], [6.569, 7.898, 8.581], [5.704, 0.952, 7.623], [1.982, 0.744, 12.741], [9.414, 5.101, 14.788], [2.468, 1.968, 9.239], [7.184, 9.766, 6.033], [5.627, 4.313, 5.405], [6.888, 3.154, 7.29], [0.949, 2.942, 11.244], [9.786, 10.264, 5.931], [10.114, 6.482, 6.309], [3.222, 9.884, 6.251], [6.782, 3.162, 5.662], [5.958, 7.637, 14.958], [3.973, 2.696, 16.724], [4.653, 4.762, 6.671], [9.652, 3.538, 5.946], [5.723, 6.008, 10.28], [0.68, 7.01, 10.374], [3.261, 10.345, 7.803], [5.737, 2.736, 9.672], [5.86, 5.653, 11.865], [2.04, 6.332, 9.697], [2.157, 10.078, 10.233], [2.6, 8.138, 16.026], [9.175, 4.836, 8.568], [6.327, 1.685, 5.171], [5.993, 0.391, 6.099], [7.047, 10.079, 10.147], [1.836, 9.954, 11.843], [0.166, 2.249, 5.804], [3.303, 5.57, 6.246], [9.242, 3.504, 12.595], [5.41, 5.811, 7.637], [2.508, 6.942, 6.663], [4.733, 6.724, 12.502], [5.16, 2.722, 11.19], [7.702, 8.87, 9.266], [2.224, 7.022, 8.256], [3.272, 8.268, 6.171], [9.987, 6.098, 7.901], [8.67, 9.215, 6.462], [1.891, 0.118, 5.63], [8.592, 8.073, 10.407], [4.352, 3.371, 7.507], [5.516, 1.186, 11.692], [10.084, 5.055, 5.499], [0.534, 0.724, 6.333], [9.715, 4.498, 10.085], [1.067, 7.062, 5.952], [1.699, 3.363, 17.812], [5.73, 4.012, 12.006], [8.748, 9.251, 8.083], [8.274, 3.358, 5.09], [9.363, 3.619, 7.529], [5.638, 2.512, 8.096], [3.567, 3.015, 11.269], [6.008, 10.133, 11.422], [4.854, 9.053, 11.026], [10.341, 4.136, 11.562], [4.597, 10.316, 5.531], [0.81, 0.624, 7.963], [6.348, 6.304, 8.837], [2.275, 3.162, 10.305], [3.92, 7.857, 11.638], [2.168, 0.381, 8.853], [7.698, 5.417, 8.832], [2.299, 4.082, 14.647], [2.137, 4.695, 9.675], [5.474, 6.51, 16.553], [5.828, 8.0, 18.044], [7.118, 0.539, 19.53], [2.039, 0.737, 23.478], [1.98, 2.816, 19.652], [9.494, 6.3, 18.792], [3.788, 7.136, 23.909], [3.788, 9.943, 23.85], [7.286, 9.945, 23.858], [7.29, 1.886, 23.908], [3.788, 4.693, 23.855], [7.454, 8.641, 20.27], [4.419, 5.344, 18.212], [7.307, 1.494, 16.665], [9.028, 4.74, 21.902], [3.428, 6.745, 16.312], [9.037, 7.461, 22.094], [9.037, 0.739, 23.48], [5.537, 9.988, 21.896], [5.061, 4.74, 15.691], [9.77, 7.57, 16.117], [7.706, 2.09, 18.445], [7.937, 9.306, 15.07], [2.038, 5.988, 23.482], [3.738, 8.71, 20.253], [3.695, 9.335, 15.581], [9.027, 9.989, 21.896], [10.077, 2.584, 14.907], [7.286, 4.696, 23.863], [5.537, 4.74, 21.901], [5.539, 0.738, 23.481], [1.735, 0.952, 19.256], [3.543, 0.715, 16.565], [2.034, 8.785, 17.449], [3.788, 1.884, 23.908], [0.289, 3.324, 22.382], [5.961, 2.854, 15.94], [5.498, 4.425, 19.558], [2.036, 4.735, 21.899], [0.249, 9.462, 11.709], [3.79, 8.574, 22.379], [2.039, 2.209, 22.09], [5.538, 7.461, 22.096], [2.035, 9.984, 21.895], [9.599, 5.596, 16.814], [7.588, 7.31, 18.7], [0.286, 9.943, 23.847], [0.289, 7.136, 23.908], [1.04, 5.449, 16.499], [8.587, 9.063, 18.008], [0.289, 8.573, 22.378], [0.201, 3.54, 20.277], [7.288, 3.329, 22.385], [9.018, 10.056, 19.782], [7.29, 7.137, 23.91], [3.789, 3.325, 22.382], [5.086, 1.058, 15.212], [9.006, 4.648, 19.824], [0.29, 1.884, 23.907], [9.037, 5.99, 23.485], [5.54, 2.211, 22.096], [1.616, 7.763, 14.806], [2.168, 9.519, 19.327], [5.539, 5.989, 23.486], [9.038, 2.213, 22.094], [0.287, 4.694, 23.853], [3.854, 3.332, 20.211], [3.01, 4.536, 16.56], [10.208, 10.358, 16.268], [2.038, 7.458, 22.092], [9.598, 7.431, 12.857], [7.288, 8.578, 22.382], [7.597, 7.675, 13.627], [0.119, 1.921, 16.948], [1.799, 1.282, 15.847], [9.14, 3.777, 17.883], [7.093, 5.749, 19.816], [10.057, 7.93, 11.337], [1.014, 5.867, 14.294], [0.684, 5.255, 12.347], [2.74, 8.702, 12.387], [7.437, 3.323, 20.21], [6.614, 9.55, 12.824], [6.205, 3.411, 17.962], [1.521, 2.255, 13.999], [4.037, 0.075, 18.364], [5.5, 9.658, 19.57], [0.278, 9.045, 20.097], [5.754, 9.694, 14.808], [7.492, 6.175, 16.962], [9.14, 9.123, 16.315], [9.562, 1.179, 18.676], [7.443, 3.34, 14.636], [7.259, 6.05, 12.508]]}, "structure_after_r2SCAN": {"cell_angstrom": [10.5, 10.5, 29.0], "elements": "O Si O O O O O O O O O O O Si Si Si O O Si Si O O O O Si Si O Si Si O Si O Si O O O O Si O Si Si O O O Si O O O O O Si O O O O O O O Si O Si O Si O O Si Si Si Si O O O Hf O O Hf Hf O O O O O O O O O O O O Hf O O O Hf O Hf O O O O O O Hf O Hf O O Hf Hf Hf O O Hf O O O Hf Hf O O O O Hf O Hf Hf O Hf O Hf O Hf O O Hf Hf O O O Hf O O O Hf In In O O O V In O O O O O In O In O In O V O O O", "tags": "0110011100010000110011011111000110010011100000101001011000011110001100111112112222211121222111121121222111221121222211221121212211222112221112121111111111111111111111", "positions_angstrom": [[9.02, 7.674, 5.971], [9.056, 3.16, 14.021], [3.314, 6.861, 10.482], [6.569, 7.898, 8.581], [5.704, 0.952, 7.623], [2.11, 0.652, 12.571], [9.498, 4.63, 14.582], [2.594, 1.923, 9.193], [7.184, 9.766, 6.033], [5.627, 4.313, 5.405], [6.888, 3.154, 7.29], [0.937, 2.78, 11.02], [9.786, 10.264, 5.931], [10.114, 6.482, 6.309], [3.222, 9.884, 6.251], [6.782, 3.162, 5.662], [6.146, 7.622, 14.89], [4.062, 2.441, 16.637], [4.653, 4.762, 6.671], [9.652, 3.538, 5.946], [5.735, 5.957, 10.274], [0.731, 6.909, 10.367], [3.261, 10.345, 7.803], [5.733, 2.726, 9.668], [5.876, 5.564, 11.849], [2.094, 6.27, 9.67], [2.122, 9.975, 10.154], [2.793, 7.876, 15.827], [9.175, 4.836, 8.568], [6.327, 1.685, 5.171], [5.993, 0.391, 6.099], [7.051, 10.068, 10.127], [1.867, 9.832, 11.763], [0.166, 2.249, 5.804], [3.303, 5.57, 6.246], [9.247, 3.175, 12.393], [5.41, 5.811, 7.637], [2.508, 6.942, 6.663], [4.755, 6.619, 12.512], [5.147, 2.666, 11.179], [7.708, 8.86, 9.264], [2.224, 7.022, 8.256], [3.272, 8.268, 6.171], [9.987, 6.098, 7.901], [8.67, 9.215, 6.462], [1.891, 0.118, 5.63], [8.599, 8.034, 10.385], [4.352, 3.371, 7.507], [5.482, 1.128, 11.65], [10.084, 5.055, 5.499], [0.534, 0.724, 6.333], [9.709, 4.453, 10.048], [1.067, 7.062, 5.952], [1.802, 3.142, 17.604], [5.74, 3.932, 12.012], [8.748, 9.251, 8.083], [8.274, 3.358, 5.09], [9.363, 3.619, 7.529], [5.638, 2.512, 8.096], [3.561, 3.008, 11.256], [6.035, 10.093, 11.426], [4.926, 8.951, 11.057], [10.342, 3.93, 11.455], [4.597, 10.316, 5.531], [0.81, 0.624, 7.963], [6.348, 6.304, 8.837], [2.312, 3.118, 10.233], [3.97, 7.76, 11.63], [2.168, 0.381, 8.853], [7.698, 5.417, 8.832], [2.471, 3.88, 14.451], [2.17, 4.64, 9.592], [5.639, 6.24, 16.234], [5.974, 7.531, 17.83], [7.186, 0.016, 19.248], [2.17, 0.165, 23.131], [2.129, 2.408, 19.34], [9.603, 5.741, 18.527], [3.919, 6.563, 23.563], [3.919, 9.37, 23.503], [7.418, 9.372, 23.511], [7.421, 1.314, 23.562], [3.92, 4.121, 23.508], [7.614, 8.134, 19.954], [4.574, 4.959, 17.945], [6.869, 0.701, 16.428], [9.159, 4.168, 21.555], [3.599, 6.461, 16.081], [9.168, 6.889, 21.747], [9.168, 0.167, 23.133], [5.668, 9.416, 21.55], [5.158, 4.45, 15.375], [9.901, 7.081, 15.7], [7.67, 1.488, 18.062], [8.283, 9.134, 14.843], [2.17, 5.415, 23.136], [3.834, 8.174, 19.92], [3.873, 9.098, 15.497], [9.158, 9.416, 21.549], [10.194, 2.144, 14.673], [7.417, 4.123, 23.517], [5.668, 4.167, 21.554], [5.67, 0.166, 23.135], [1.777, 0.597, 18.719], [3.624, 0.466, 16.406], [2.146, 8.364, 17.266], [3.919, 1.311, 23.561], [0.42, 2.752, 22.035], [5.907, 2.586, 15.612], [5.631, 3.945, 19.221], [2.167, 4.163, 21.553], [0.271, 9.36, 11.725], [3.921, 8.001, 22.032], [2.17, 1.637, 21.744], [5.67, 6.888, 21.75], [2.167, 9.412, 21.548], [9.708, 5.155, 16.528], [7.741, 6.78, 18.448], [0.417, 9.371, 23.501], [0.42, 6.563, 23.561], [1.166, 5.166, 16.268], [8.784, 8.508, 17.702], [0.42, 8.0, 22.031], [0.296, 2.965, 19.947], [7.419, 2.757, 22.038], [9.13, 9.551, 19.462], [7.421, 6.565, 23.564], [3.92, 2.752, 22.035], [4.904, 0.942, 14.804], [9.11, 4.038, 19.476], [0.421, 1.312, 23.56], [9.168, 5.418, 23.138], [5.672, 1.639, 21.749], [1.815, 7.544, 14.595], [2.295, 9.138, 19.08], [5.67, 5.416, 23.139], [9.17, 1.64, 21.747], [0.418, 4.122, 23.506], [4.027, 2.813, 19.876], [3.115, 4.301, 16.395], [10.538, 9.867, 16.131], [2.169, 6.886, 21.746], [9.676, 7.215, 12.73], [7.419, 8.006, 22.035], [7.656, 7.637, 13.438], [0.256, 1.557, 16.803], [1.91, 1.028, 15.676], [9.286, 3.225, 17.496], [7.237, 5.202, 19.528], [10.095, 7.842, 11.27], [1.134, 5.668, 14.144], [0.716, 4.995, 12.266], [2.746, 8.58, 12.303], [7.54, 2.726, 19.834], [6.723, 9.55, 12.797], [6.428, 3.038, 17.567], [1.687, 2.084, 13.879], [4.124, -0.28, 18.211], [5.585, 9.145, 19.27], [0.398, 8.6, 19.77], [6.117, 9.746, 14.921], [7.621, 5.757, 16.663], [9.433, 8.677, 16.049], [9.527, 0.687, 18.313], [7.578, 2.782, 14.498], [7.295, 5.934, 12.466]]}, "run_times": ["melt and quench of 2 cells with the learned potential PET-MAD, 64 runs (166 atoms): 2,128 to 5,548 s each on 4 vCPUs (AMD EPYC, Intel Xeon).", "r²SCAN relaxation, 127 runs (166 atoms): 118 to 1,987 s each on 16 vCPUs (AMD EPYC, Intel Xeon).", "HSE06 single point, 4 runs (166 atoms): 522 to 996 s each on 16 vCPUs (AMD EPYC, Intel Xeon)."]}